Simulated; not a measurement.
{"formula": "WFe4Ni", "space_group": "F-43m", "property": "electric field gradients and quadrupole couplings", "method": {"name": "r²SCAN", "program": "dft", "known_error": "In our tests on 74 crystals, none a known magnet or with a U, 83 quadrupole couplings lay typically 10% from the measured ones, but small ones can be far off, and in four salts with nearly degenerate d orbitals Fe's Mössbauer splittings were mostly 1.6 to 3 times too large."}, "notes": ["The gradients are for atoms at rest. Vzz is the tensor's principal value of largest size.", "Spin–orbit coupling is left out, which can move the gradients at and beside W. In our tests it moved some heavy elements' by next to nothing, and Bi's in Bi₂Se₃ by over half.", "The gradients are those of the magnetic state, whose order, uneven filling of the orbitals or slight distortion can give a site a gradient or an asymmetry that the structure's symmetry forbids. Where it makes a site's atoms differ, the largest is given.", "The remaining notes are on the crystal's structure and ground state.", "r²SCAN puts the magnetic metals Cr, Fe and Co too low in energy beside many of their compounds, so one that has been made can seem unstable, most of all where that element is among its competing phases.", "The magnetic orders were compared without spin–orbit coupling, which is strong on W, and can change which is lowest.", "r²SCAN can give a metal moments that are too large, or that the real one lacks, and can choose the wrong order."], "structure": {"cell": {"a": 6.592}, "sites": [["W", "4a", 0, 0, 0], ["Fe", "16e", 0.6251, 0.6251, 0.6251], ["Ni", "4c", 0.25, 0.25, 0.25]], "relaxed_in": "r²SCAN", "starting_structure": "a calculated one from the Alexandria database"}, "values": {"sites": {"W": {"Vzz_1e21_V_per_m2": 0.0}, "Fe": {"Vzz_1e21_V_per_m2": -6.58, "asymmetry": 0.0, "Vzz_axis": "along ⟨111⟩"}, "Ni": {"Vzz_1e21_V_per_m2": 0.0}}}, "ground_state": {"method": "r²SCAN", "program": "dft", "energy_above_hull_meV_per_atom": 248, "magnetic_order": "ferrimagnetic"}, "notes_on_the_results": {"notes": ["Among the atoms of Fe, Vzz lies along 4 different directions.", "By Löwdin's projections, Fe's d orbitals hold 6.82 electrons, and dxy + dx²−y² − (dxz + dyz)/2 − dz² is −0.15, with z along the axis of Vzz. These counts move charge from anions to cations, so they compare only between sites with like neighbours, and to about 0.03 electron. A positive imbalance makes Vzz more positive, but uneven p orbitals, which aren't counted, often outweigh it."]}, "run_times": {"this_property": ["r²SCAN single point with electric field gradients (6 atoms, 18×18×18 k-mesh, spin-polarised): 45 s on 16 vCPUs (AMD EPYC).", "r²SCAN single point with electric field gradients (6 atoms, 14×14×14 k-mesh, spin-polarised): 76 s on 4 vCPUs (AMD EPYC).", "r²SCAN single point (6 atoms, 11×11×11 k-mesh, spin-polarised): 48 s on 4 vCPUs (AMD EPYC).", "Together these used 20 vCPU-minutes."]}}